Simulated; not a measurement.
{"formula": "CaNbO2N", "space_group": "P2_1/c", "property": "phonon spectrum", "method": {"name": "harmonic phonons by finite displacements in r²SCAN", "program": "Our DFT code for the forces and phonopy 4.13 for the interpolation, with our own scripts for the force constants and sums", "known_error": "In our tests of r²SCAN, 11 of 136 crystals with a measured structure had an imaginary mode, and in 7 crystals whose lowest mode was at 20i to 73i cm⁻¹, VASP's lay within 9 cm⁻¹ of it."}, "notes": ["The force constants are from frozen waves at 8 distinct wavevectors, on a superlattice that is at least 11 Å across.", "The LO–TO splitting is from Born charges and ε∞ found by perturbation theory in our DFT code with r²SCAN.", "The zone's boundary is listed only where a wave doubles the cell.", "The dispersion's lines are in the reciprocal axes of the conventional cell, and run from Γ up to the wave that doubles the primitive cell. A point with * is interpolated, which is least sure for the lowest branches, and can make a real mode imaginary. At ζ = 0 the longitudinal modes have their shift for that direction.", "A negative frequency is an imaginary one.", "Wavevectors q are in the reciprocal axes of the conventional cell."], "caution": "Some of these results are doubtful; see the notes after them.", "structure": {"cell": {"a": 5.52, "b": 5.644, "c": 9.576, "beta": 124.98}, "sites": [["Ca", "4e", 0.234, 0.0441, 0.7469], ["Nb", "2a", 0, 0, 0], ["Nb", "2d", 0.5, 0, 0.5], ["O", "4e", 0.2363, 0.712, 0.448], ["O", "4e", 0.3422, 0.0245, 0.2505], ["N", "4e", 0.1682, 0.2139, 0.4555]], "relaxed_in": "r²SCAN", "starting_structure": "a calculated one from the Materials Project"}, "values": {"has_imaginary_modes": true, "most_imaginary_frequency_cm-1": -335, "most_imaginary_at": "Γ", "highest_frequency_cm-1": 892, "optical_frequencies_at_gamma_cm-1": [-335, -332, -201, -196, -166, 83, 119, 135, 147, 152, 152, 176, 180, 186, 194, 198, 204, 205, 211, 211, 218, 219, 228, 250, 255, 259, 272, 292, 297, 322, 329, 332, 347, 348, 352, 362, 366, 372, 422, 430, 456, 461, 468, 471, 481, 491, 499, 515, 523, 530, 538, 538, 544, 574, 752, 874, 884], "frequencies_at_zone_boundary_cm-1": {"q = (0, 0, 1/2)": [-329, -329, -190, -190, 84, 84, 95, 95, 143, 143, 158, 158, 166, 166, 180, 180, 184, 184, 190, 190, 224, 224, 230, 230, 236, 236, 239, 239, 275, 275, 292, 292, 320, 320, 338, 338, 356, 356, 366, 366, 422, 422, 456, 456, 472, 472, 482, 482, 502, 502, 515, 515, 532, 532, 556, 556, 743, 743, 880, 880], "q = (1/2, 1/2, 1/2)": [-282, -282, -126, -126, 62, 62, 95, 95, 122, 122, 163, 163, 167, 167, 174, 174, 181, 181, 206, 206, 216, 216, 220, 220, 256, 256, 273, 273, 292, 292, 311, 311, 332, 332, 347, 347, 379, 379, 400, 400, 405, 405, 412, 412, 426, 426, 478, 478, 499, 499, 500, 500, 521, 521, 560, 560, 770, 770, 874, 874], "q = (1/2, 1/2, 0)": [-277, -277, 62, 62, 94, 94, 121, 121, 129, 129, 147, 147, 163, 163, 174, 174, 206, 206, 210, 210, 227, 227, 236, 236, 267, 267, 283, 283, 295, 295, 306, 306, 326, 326, 347, 347, 357, 357, 380, 380, 400, 400, 410, 410, 441, 441, 476, 476, 498, 498, 507, 507, 541, 541, 551, 551, 770, 770, 875, 875], "q = (1/2, 0, 1/2)": [30, 30, 94, 94, 109, 109, 136, 136, 148, 148, 165, 165, 186, 186, 188, 188, 207, 207, 217, 217, 230, 230, 244, 244, 247, 247, 256, 256, 297, 297, 304, 304, 309, 309, 322, 322, 354, 354, 391, 391, 399, 399, 415, 415, 483, 483, 501, 501, 516, 516, 523, 523, 533, 533, 549, 549, 831, 831, 833, 833], "q = (0, 1/2, 0)": [47, 47, 106, 106, 113, 113, 144, 144, 157, 157, 163, 163, 186, 186, 192, 192, 201, 201, 220, 220, 235, 235, 242, 242, 248, 248, 285, 285, 291, 291, 298, 298, 324, 324, 333, 333, 345, 345, 380, 380, 420, 420, 427, 427, 466, 466, 484, 484, 517, 517, 531, 531, 535, 535, 559, 559, 831, 831, 831, 831], "q = (1/2, 0, 0)": [77, 91, 111, 117, 118, 122, 129, 132, 141, 142, 150, 150, 191, 195, 197, 203, 213, 215, 218, 234, 234, 240, 240, 245, 253, 258, 264, 266, 272, 278, 289, 300, 308, 313, 326, 327, 354, 367, 372, 375, 400, 410, 411, 415, 478, 491, 495, 497, 521, 522, 526, 532, 533, 539, 540, 550, 831, 831, 833, 835], "q = (0, 1/2, 1/2)": [99, 99, 105, 105, 137, 137, 137, 137, 141, 141, 148, 148, 196, 196, 208, 208, 228, 228, 229, 229, 240, 240, 258, 258, 262, 262, 263, 263, 278, 278, 278, 278, 316, 316, 322, 322, 380, 380, 389, 389, 398, 398, 413, 413, 469, 469, 481, 481, 527, 527, 534, 534, 544, 544, 550, 550, 831, 831, 831, 831]}, "dispersion_cm-1": {"(ζ, 0, 0)": {"ζ = 0": [-335, -243, -201, -196, 0, 0, 0, 83, 119, 120, 147, 152, 152, 176, 180, 181, 186, 194, 198, 205, 211, 211, 218, 218, 228, 250, 255, 259, 272, 290, 297, 308, 322, 332, 343, 347, 352, 362, 364, 372, 414, 430, 456, 460, 461, 468, 481, 489, 491, 499, 515, 523, 530, 538, 544, 574, 752, 763, 874, 884], "ζ = 1/4*": [-190, -156, -109, -70, 72, 94, 114, 119, 143, 148, 155, 158, 159, 167, 177, 189, 191, 193, 197, 207, 219, 223, 231, 239, 243, 244, 254, 262, 262, 290, 293, 307, 316, 330, 335, 339, 347, 355, 355, 371, 399, 418, 434, 455, 467, 485, 489, 497, 501, 511, 518, 530, 533, 539, 540, 567, 773, 782, 863, 877], "ζ = 1/2": [77, 91, 111, 117, 118, 122, 129, 132, 141, 142, 150, 150, 191, 195, 197, 203, 213, 215, 218, 234, 234, 240, 240, 245, 253, 258, 264, 266, 272, 278, 289, 300, 308, 313, 326, 327, 354, 367, 372, 375, 400, 410, 411, 415, 478, 491, 495, 497, 521, 522, 526, 532, 533, 539, 540, 550, 831, 831, 833, 835]}, "(0, ζ, 0)": {"ζ = 0": [-332, -223, -201, -166, 0, 0, 0, 81, 108, 135, 147, 148, 152, 171, 180, 186, 190, 194, 198, 204, 209, 211, 218, 219, 228, 246, 255, 259, 270, 292, 297, 320, 329, 332, 347, 348, 352, 362, 366, 372, 420, 422, 436, 456, 468, 468, 471, 481, 491, 515, 519, 530, 538, 538, 544, 574, 752, 769, 874, 884], "ζ = 1/4*": [-187, -130, -123, -43, 72, 80, 80, 114, 123, 137, 142, 160, 169, 174, 176, 187, 191, 195, 201, 210, 217, 229, 234, 243, 247, 251, 260, 268, 286, 296, 299, 308, 322, 330, 334, 338, 338, 353, 367, 391, 406, 416, 438, 454, 461, 471, 477, 491, 500, 511, 520, 528, 540, 540, 544, 576, 770, 790, 863, 876], "ζ = 1/2": [47, 47, 106, 106, 113, 113, 144, 144, 157, 157, 163, 163, 186, 186, 192, 192, 201, 201, 220, 220, 235, 235, 242, 242, 248, 248, 285, 285, 291, 291, 298, 298, 324, 324, 333, 333, 345, 345, 380, 380, 420, 420, 427, 427, 466, 466, 484, 484, 517, 517, 531, 531, 535, 535, 559, 559, 831, 831, 831, 831]}, "(0, 0, ζ)": {"ζ = 0": [-335, -332, -196, -187, 0, 0, 0, 83, 119, 130, 147, 150, 152, 176, 176, 180, 186, 194, 198, 205, 211, 211, 218, 218, 228, 250, 255, 259, 272, 292, 297, 311, 322, 330, 332, 347, 352, 362, 366, 372, 417, 430, 451, 456, 461, 468, 472, 481, 491, 499, 515, 523, 535, 538, 544, 574, 728, 752, 874, 884], "ζ = 1/4*": [-332, -331, -194, -188, 47, 50, 89, 105, 120, 138, 144, 150, 155, 172, 174, 183, 187, 191, 196, 198, 211, 215, 220, 221, 233, 248, 250, 260, 272, 281, 289, 314, 320, 320, 333, 346, 349, 361, 367, 368, 418, 428, 454, 455, 469, 473, 476, 479, 494, 500, 512, 525, 529, 537, 547, 568, 733, 750, 875, 883], "ζ = 1/2": [-329, -329, -190, -190, 84, 84, 95, 95, 143, 143, 158, 158, 166, 166, 180, 180, 184, 184, 190, 190, 224, 224, 230, 230, 236, 236, 239, 239, 275, 275, 292, 292, 320, 320, 338, 338, 356, 356, 366, 366, 422, 422, 456, 456, 472, 472, 482, 482, 502, 502, 515, 515, 532, 532, 556, 556, 743, 743, 880, 880]}}, "density_of_states": {"bin_width_cm-1": 50, "percent_of_modes": [1, 4, 8, 12, 13, 9, 9, 8, 5, 7, 11, 2, 0, 0, 1, 2, 1, 3], "percent_imaginary": 4.1}, "mean_frequency_cm-1": null, "zero_point_energy_meV_per_atom": null, "vibrational_entropy_J_per_K_mol_atoms": null, "isochoric_heat_capacity_J_per_K_mol_atoms": null}, "ground_state": {"method": "r²SCAN", "program": "our DFT code", "energy_above_hull_meV_per_atom": 62, "magnetic_order": "none"}, "notes_on_the_results": {"notes": ["There are imaginary modes at 4 of the 8 wavevectors that were calculated. The lowest calculated mode is 335i cm⁻¹ at Γ. It has 43% of its kinetic energy on Nb, 36% on N and 20% on O. N moves furthest. So the crystal would distort at 0 K.", "The optical frequencies at Γ are without the shift of the longitudinal modes, which takes none above the highest.", "The sums over the modes don't count as values, since they need every mode to be real. With every imaginary mode, which is 4.1% of all, taken as a real one of the same size, the sums over the zone give a mean frequency of 334 cm⁻¹, a zero-point energy of 62.1 meV per atom, and at 298 K an entropy of 20.5 and a heat capacity of 19.7 J/(K·mol of atoms). The lowest gap in the spectrum runs from 576 to 728 cm⁻¹.", "The remaining notes are on the crystal's structure and ground state.", "At its size, the gap in r²SCAN is typically 20 to 40% too narrow, by our tests, and can be under half the real one."]}, "run_times": {"this_property": ["Our DFT code, r²SCAN single point, 145 runs: from 9 s (20 atoms, 128 k-points) to 91 s (40 atoms, 64 k-points) on 16 vCPUs, summing to 71 min.", "Our DFT code, r²SCAN DFPT permittivity and Born charges with their ground state (20 atoms, 96 k-points, 630-point k-mesh for the density and further k-points of its own for the field's response): 2.6 min on 16 vCPUs (AMD EPYC).", "phonopy, phonon spectrum and thermal properties from given force constants (20 atoms): 6 s on 4 vCPUs (AMD EPYC).", "phonopy, phonon density of states from given force constants (20 atoms): 3 s on 4 vCPUs (AMD EPYC).", "phonopy, phonon dispersion from given force constants (20 atoms): 2 s on 4 vCPUs (AMD EPYC).", "Together these used 20 vCPU-hours."]}}